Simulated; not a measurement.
{"formula": "LaSc3", "space_group": "Imm2", "property": "optical response and colour of a metal", "method": {"name": "r²SCAN", "program": "dft", "known_error": "In our tests on 21 metals, its reflectance near 633 nm missed the measured one by 4 percentage points in the median, but by 19 to 28 in copper, TiN and AuAl₂, and in an earlier test by 38 in VN."}, "notes": ["The spectrum is that of independent particles, without local fields or spin–orbit coupling. The free electrons' damping isn't calculated, but taken as 0.1 eV. The transitions between bands are smeared by 0.1 eV, and their lifetimes, which would smooth peaks and dips, are left out.", "A reflectance is a flat surface's at normal incidence, and the colour is that of its mirror reflection in daylight. They and ε are means over polarisations. The film is free-standing and has that mean ε, and the sunlight is AM1.5G. The sphere is far smaller than the wavelength, and a value for a range is a mean over photon energy.", "These are the figures of the magnetic order that is given, and can change much with that order. The plasma energy and colour can be far off if the moments are false. r²SCAN misplaces the f levels of La, so the transitions from or to them are unreliable.", "The lowest plasmon is taken as the first energy at which ε₁ rises through zero with an ε₂ under 2, or under 5 if that zero is sharp. The strongest peak of energy loss can lie far higher. Over 8 eV ε₁ often grazes zero, so the plasmon can be many eV wide, and another zero could have counted. Its energy hasn't been tested against measurement."], "caution": "The crystal's structure or ground state is in some doubt; see the notes after the results.", "structure": {"cell": {"a": 3.51, "b": 10.771, "c": 5.854}, "sites": [["La", "2a", 0, 0, 0], ["Sc", "2b", 0, 0.5, 0.017], ["Sc", "4d", 0, 0.2398, 0.3655]], "relaxed_in": "r²SCAN", "starting_structure": "a calculated one from the Alexandria database"}, "values": {"unscreened_plasma_energy_of_free_electrons_eV": 2.17, "least_unscreened_plasma_energy_over_polarisations_eV": 1.82, "polarisation_of_plasmon_and_onset": "along a", "lowest_plasmon_eV": 11.94, "interband_onset_eV": null, "reflectance_percent": {"450 nm": 62, "550 nm": 63, "633 nm": 62, "650 nm": 62}, "permittivity_at_633_nm": {"ε1": -6.8, "ε2": 22}, "interband_ε2": {"0.5 eV": 99, "0.75 eV": 65, "1 eV": 42, "1.25 eV": 35, "1.5 eV": 27, "2 eV": 22, "3 eV": 9.5, "5 eV": 4.4}, "plasmonic_quality_−ε1/ε2_at_633_nm": 0.31, "colour_CIELAB": {"L*": 83, "a*": -1, "b*": 0, "C*": 1}, "sunlight_absorbed_by_an_opaque_piece_percent": 36, "daylight_through_a_10_nm_film_percent": 21, "width_of_hyperbolic_range_eV": 0.0, "absorption_of_a_small_sphere_in_water_um2_per_um3": {"400 to 700 nm": 17, "700 to 1350 nm": 4.7}, "mean_interband_ε2_from_800_to_2500_nm": 49}, "ground_state": {"method": "r²SCAN", "program": "dft", "energy_above_hull_meV_per_atom": 98, "magnetic_order": "ferromagnetic", "kind_of_order_is_decided_in_this_method": false}, "notes_on_the_results": {"notes": ["The free electrons' plasma energy is 2.17 eV (2.5 along a, 2.2 along b and 1.8 along c). The plasmon is given for light polarised along a, where the crystal conducts best. That polarisation's ε₁ first rises through zero at 0.21 eV, but with an ε₂ of 154 that is too damped to count as a plasmon. The lowest zero that is sharp, or has little loss, is the plasmon at 11.94 eV.", "For light polarised along a, the ε₂ of the transitions between bands is already over 1 at 0.3 eV, the lowest energy that is looked at, so no onset is given. A clear window, in which it stays under 1 just above the plasmon, is looked for only where the plasmon lies under 5 eV.", "At 633 nm, depending on the polarisation, it reflects 59% along a, 65% along b and 61% along c, a contrast of 6 points.", "The absorption of a small sphere of it in water has no strong, clear peak between 0.5 and 5 eV, but rises to 116 μm² per μm³ by 5 eV. The sphere's plasmon needs ε₁ near −3.5 and a small ε₂.", "From 0.42 eV to 0.64 eV, ε₁ is negative for one polarisation and positive for another, and that is the widest of several such stretches. But to count as hyperbolic it has to be larger in size than ε₂ in both, and no such range is 0.05 eV wide. Within that stretch it comes nearest at 0.52 eV, where ε is 9.4 + 83i along a, −28 + 114i along b and 25 + 98i along c.", "The remaining notes are on the crystal's structure and ground state.", "The magnetic order is undecided, since the lowest states are too close to rank with confidence. DFT often gives a metal weak moments that the real one lacks, so this one's may not be real."]}, "run_times": {"this_property": ["r²SCAN single point with independent-particle optics (4 atoms, 1,920 k-points, 480-point k-mesh for the optics, 81 bands, k·p interpolation between the k-points, spin-polarised): 35 s on 16 vCPUs (AMD EPYC)."]}}